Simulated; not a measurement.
{"subject": "Si₃Ge with As on 12.5% of the Ge sites (1.5×10²¹ cm⁻³)", "series": ["Dopants on 12.5% of the Ge sites of Si₃Ge (1.5×10²¹ cm⁻³)", "As on Ge in Si₃Ge"], "host": {"name": "Si₃Ge", "space_group": "P-4m2", "conventional_vectors_ang": {"a": [0.0, -3.886, 0.0], "b": [3.886, 0.0, 0.0], "c": [0.0, 0.0, 5.493]}, "about": "Its lattice was relaxed beforehand in our DFT code, with r²SCAN. It's an ordered model of an alloy whose real crystals are usually disordered.", "conduction_edge_at": "M", "valence_edge_at": "Γ"}, "cell": {"about": "One neutral dopant in a periodic cell with the undoped lattice, so the dopants form an ordered array, all of them substitutional, with no pairs, clusters or compensating defects. It doesn't show whether so much can be dissolved, or how much of it would be active in a real sample. In particular, one neutral dopant can't form a negative DX centre by taking another's electron.", "formula": "Ge7Si24As", "nearest_dopants_apart_ang": 9.5, "vectors_ang": [[0.0, 7.771, 5.493], [7.771, 0.0, -5.493], [0.0, 7.771, -5.493]]}, "structure": {"method": "r²SCAN in VASP 6.6.1 (our patched build), on a k-mesh of 3×3×3, through Γ, with our own optimiser. PBEsol first relaxed 6 starts with no symmetry in a cell of 64 atoms: the dopant on its site, with its neighbours moved out or in, with a bond broken in either of two ways, and shaken. r²SCAN then relaxed the lowest few there, each with the symmetry that it nearly had, and the best once more with no symmetry and a bond stretched. The lowest, and up to three others that might be lower at this concentration, were then relaxed in this cell. A form with less symmetry is taken only if it's lower by about 0.03 eV. In r²SCAN, a dopant whose valence differs from the replaced atom's began with a moment, and unless one is given lost it, or was lower without it. A hybrid's own relaxation, which wasn't run, might trap a carrier that this leaves free.", "site": "Ge site, beside 4 Si", "point_group": "-42m", "keeps_the_site's_symmetry": true, "dopant's_move_ang": 0.0, "bonds_ang": ["Si 2.431", "Si 2.431", "Si 2.431", "Si 2.431"], "the_replaced_atom's_bonds_ang": ["Si 2.396", "Si 2.396", "Si 2.396", "Si 2.396"], "atoms_near_the_dopant_ang": ["As 0.000 0.000 0.000", "Si 0.000 1.968 1.428", "Si -1.968 0.000 -1.428", "Si 1.968 0.000 -1.428", "Si 0.000 -1.968 1.428", "Ge 0.000 3.885 -0.014", "Ge 3.885 0.000 0.014", "Ge 0.000 -3.885 -0.014", "Ge -3.885 0.000 0.014", "Si 1.955 1.934 2.748", "Si -1.934 -1.955 -2.748", "Si 1.934 -1.955 -2.748", "Si -1.934 1.955 -2.748", "Si 1.934 1.955 -2.748", "Si -1.955 -1.934 2.748", "Si 1.955 -1.934 2.748", "Si -1.955 1.934 2.748"]}, "lattice_strain": {"method": "r²SCAN in VASP 6.6.1 (our patched build): the doped cell's stress, less the undoped cell's and corrected for the plane waves' cutoff and the forces left on its atoms, over the host's stiffness. This is the strain that would free the cell, to first order, averaged over the dopant's orientations. It includes the free carriers' own effect. The bands below are at the undoped lattice, and the gap's further change is the undoped host's under this strain, in r²SCAN.", "known_error": "Against measured lattices, for 17 dopants in Si, Ge, diamond, GaAs, GaSb and two oxides, the median error in the strain over the dopants' density was 0.25 Å³, or 9%, with every sign right, which passed our check. In those oxides, Nb's in SrTiO₃ was 1% too large, and Sn's in In₂O₃ 37% too small. It has no layered host. ", "mean_linear_strain_percent": -0.105, "by_axis_percent": {"across c": -0.162, "along c": 0.008}, "linear_strain_over_the_dopants'_density_ang3": -0.7, "gap's_further_change_eV": -0.016}, "bands": {"method": "Each method is a self-consistent run in VASP 6.6.1 (our patched build) on the structure above, with a Gaussian smearing of 0.08 eV and no spin–orbit coupling. Our own script unfolds its orbitals by projecting them on the host's Bloch states. A doped cell's band edge is where most of the weight of the host's edge state has gone, so the dopant's own states may lie in the gap beyond it. Where the dopant splits degenerate states, an edge or valley is the mean of those that fold onto one k-point of the cell. Changes are from the same cell with no dopant, and an edge's own shift is against the mean potential at the cores of the host's atoms beyond the dopant's neighbours. A share on an atom is that of the weight within all the atoms' spheres. Carriers count as free where over half of their orbital (or 35%, if that gives a whole number of them) lies on the host's few states nearest the edge, or nearly all on its nearest dozen, and the edge itself holds some. Two filled orbitals that share one such state evenly count as one. The plane waves reach 330 eV, with the PAW files As_GW, Ge_GW and Si_GW. The undoped host's Fermi surface for that many carriers comes from fine k-meshes of its primitive cell, in the same method, at 0 K, and gives the rigid bands' values. The unfolded band's shift and slope at 4 pairs of k-points then give the values with the dopant, and those with the same carriers in a uniform background in its place. Those points lie away from the array's Bragg planes, on HSE06's surface for the nearest of 0.5, 1, 2 or 3 carriers in the cell. An ordered array also slows an orbital just by mixing in the host's states that it folds nearby, as a random alloy wouldn't. So the slope is divided by that which the same mixture of up to 14 of the nearest would have in the rigid bands. The Fermi level and the edges keep the array's repulsion between those states, except among nearly level ones, whose mean is taken. The optical mass is ne²/ε₀ωp², with ωp unscreened, so a measured plasma edge lies lower by about √ε∞. It has no enhancement by phonons. None of these functionals has the carriers' dynamical screening, which narrows a real doped crystal's gap, and only the hybrid has part of their exchange. The array folds host states near the conduction edge onto each other, and the dopant's self-consistent potential mixes them. The scattering potential is the root-mean-square matrix element between those that first become nearly level, about 0.20 eV from the edge and 1.14 Å⁻¹ apart, times the cell's volume. Where a second band is nearly level at the same wavevector, the mean includes the element with it too, which may be zero by symmetry. In the Born approximation the rate of scattering between them goes as its square. It isn't a mobility, and says nothing of scattering between other states. It's left out where the dopant mixes them strongly with further levels.", "known_error": "The masses missed our check against measured plasma energies: for 10 pairs of host and dopant, HSE06's median error was 32%, and the meta-GGAs' 19 to 34%. In HSE06, Mo in In₂O₃ got no mass, and counts as a miss. P in Ge was within 1%, Sn in In₂O₃ about 10% too light, C in GaAs 45% too heavy, and Nb in SrTiO₃ 65% too light. Two labs' masses for Al in ZnO themselves differ by a factor of 1.8. The rise of the absorption edge, or of the Fermi level over the valence edge, missed our check: for 10 donors in oxides and GaN, HSE06's was always above the measured one, by a median of 0.24 eV, or 82%, and the meta-GGAs' by 0.23 to 0.29 eV. It had the right order in 39 of the 41 pairs of one lab's samples that differ by over 0.05 eV. The gap's narrowing by carriers missed our check: for Si in β-Ga₂O₃ and Zn in GaAs, HSE06 gave only about 12% of that inferred from measurements, and the meta-GGAs about 5%. In our tests on F in ZnO and Al in Si, a cutoff of 620 eV with finer grids moved the meta-GGAs' change of gap, Fermi level and mass by at most 1%. For Al in 54 atoms of Si, a finer k-mesh moved HSE06's by 3%, 1% and under 1%. The array's shape matters. For 147 dopants in two shapes of cell, scaled to one concentration, r²SCAN's change of gap differed by a median of 0.012 eV (28% of it), and for one in ten by over 0.04 eV, or more than its own size. Between two shapes of cell, for 120 donors and acceptors in r²SCAN, the dopant's effect on the Fermi level differed by a median of 0.006 eV (2% of its depth), and for one in ten by over 0.04 eV (9%). Its effect on the mass differed by under 4% of the mass for nine in ten. ", "HSE06, a screened hybrid": {"k_mesh": "2×2×2, shifted off Γ", "spin": "It was run without spin.", "outcome": "Each dopant gives 1 free electron to the host's conduction band, or 1.5×10²¹ cm⁻³.", "undoped_gap_eV": 0.905, "gap_change_eV": -0.161, "conduction_edge": {"shift_eV": -0.267, "weight_kept_percent": 91, "on_the_dopant_percent": 9.9}, "valence_edge": {"shift_eV": -0.107, "weight_kept_percent": 98, "on_the_dopant_percent": 2.8}, "next_valleys": [{"band": "conduction", "at": "0.33 of the way from Γ to Z", "from_the_edge_when_undoped_eV": 0.18, "change_eV": 0.125}], "free_electrons": {"with_the_dopant": {"fermi_level_above_the_conduction_edge_eV": 0.625, "fermi_level_above_the_valence_edge_eV": 1.37, "optical_mass_in_electron_masses": 0.435, "unscreened_plasma_energy_eV": 2.19}, "undoped_in_a_uniform_background": {"gap_change_eV": -0.058, "fermi_level_above_the_conduction_edge_eV": 0.549, "optical_mass_in_electron_masses": 0.437, "unscreened_plasma_energy_eV": 2.18}, "undoped_with_rigid_bands": {"fermi_level_above_the_conduction_edge_eV": 0.54, "optical_mass_in_electron_masses": 0.445, "optical_mass_by_axis": {"across c": 0.434, "along c": 0.469}, "unscreened_plasma_energy_eV": 2.16, "states_at_the_fermi_level_per_eV_cm3": 6.8e+21}}, "band_at_the_fermi_surface": {"slope_over_the_undoped_band's": 1.02, "at_each_pair_of_k_points": [1.16, 1.0, 1.0, 1.0], "with_only_the_seven_nearest_put_down_to_the_array": 1.01, "with_the_array's_own_slowing": 0.99, "weight_kept_percent": 94, "on_the_dopant_percent": 7.7, "mostly_in_its_shell": "s", "on_the_replaced_atom_when_undoped_percent": 4.4}, "scattering_potential_for_electrons_eV_ang3": 67.0}, "r²SCAN, a meta-GGA": {"k_mesh": "6×6×6, shifted off Γ", "spin": "It was run without spin.", "outcome": "Each dopant gives 1 free electron to the host's conduction band, or 1.5×10²¹ cm⁻³.", "undoped_gap_eV": 0.553, "gap_change_eV": -0.099, "conduction_edge": {"shift_eV": -0.207, "weight_kept_percent": 91, "on_the_dopant_percent": 9.7}, "valence_edge": {"shift_eV": -0.108, "weight_kept_percent": 98, "on_the_dopant_percent": 2.8}, "next_valleys": [{"band": "conduction", "at": "0.33 of the way from Γ to Z", "from_the_edge_when_undoped_eV": 0.189, "change_eV": 0.094}], "free_electrons": {"with_the_dopant": {"fermi_level_above_the_conduction_edge_eV": 0.601, "fermi_level_above_the_valence_edge_eV": 1.054, "optical_mass_in_electron_masses": 0.459, "unscreened_plasma_energy_eV": 2.13}, "undoped_in_a_uniform_background": {"gap_change_eV": -0.006, "fermi_level_above_the_conduction_edge_eV": 0.534, "optical_mass_in_electron_masses": 0.459, "unscreened_plasma_energy_eV": 2.13}, "undoped_with_rigid_bands": {"fermi_level_above_the_conduction_edge_eV": 0.539, "optical_mass_in_electron_masses": 0.459, "optical_mass_by_axis": {"across c": 0.445, "along c": 0.491}, "unscreened_plasma_energy_eV": 2.13, "states_at_the_fermi_level_per_eV_cm3": 7e+21}, "rigid_bands'_change_with_spin_orbit_coupling": {"fermi_level's_depth_eV": 0.0, "optical_mass_percent": 0}}, "band_at_the_fermi_surface": {"slope_over_the_undoped_band's": 1.0, "at_each_pair_of_k_points": [1.1, 0.98, 0.98, 0.98], "with_only_the_seven_nearest_put_down_to_the_array": 0.99, "with_the_array's_own_slowing": 0.97, "weight_kept_percent": 94, "on_the_dopant_percent": 7.7, "mostly_in_its_shell": "s", "on_the_replaced_atom_when_undoped_percent": 4.4}, "scattering_potential_for_electrons_eV_ang3": 63.0}, "TASK, a meta-GGA made for band gaps": {"k_mesh": "6×6×6, shifted off Γ", "spin": "It was run without spin.", "outcome": "Each dopant gives 1 free electron to the host's conduction band, or 1.5×10²¹ cm⁻³.", "undoped_gap_eV": 0.756, "gap_change_eV": -0.141, "conduction_edge": {"shift_eV": -0.26, "weight_kept_percent": 92, "on_the_dopant_percent": 9.3}, "valence_edge": {"shift_eV": -0.119, "weight_kept_percent": 98, "on_the_dopant_percent": 2.9}, "next_valleys": [{"band": "conduction", "at": "0.33 of the way from Γ to Z", "from_the_edge_when_undoped_eV": 0.254, "change_eV": 0.115}], "free_electrons": {"with_the_dopant": {"fermi_level_above_the_conduction_edge_eV": 0.686, "fermi_level_above_the_valence_edge_eV": 1.301, "optical_mass_in_electron_masses": 0.45, "unscreened_plasma_energy_eV": 2.15}, "undoped_in_a_uniform_background": {"gap_change_eV": -0.044, "fermi_level_above_the_conduction_edge_eV": 0.622, "optical_mass_in_electron_masses": 0.449, "unscreened_plasma_energy_eV": 2.15}, "undoped_with_rigid_bands": {"fermi_level_above_the_conduction_edge_eV": 0.611, "optical_mass_in_electron_masses": 0.452, "optical_mass_by_axis": {"across c": 0.436, "along c": 0.487}, "unscreened_plasma_energy_eV": 2.14, "states_at_the_fermi_level_per_eV_cm3": 6.1e+21}}, "band_at_the_fermi_surface": {"slope_over_the_undoped_band's": 1.0, "at_each_pair_of_k_points": [1.07, 0.99, 0.99, 0.99], "with_only_the_seven_nearest_put_down_to_the_array": 0.99, "with_the_array's_own_slowing": 0.97, "weight_kept_percent": 93, "on_the_dopant_percent": 8.0, "mostly_in_its_shell": "s", "on_the_replaced_atom_when_undoped_percent": 4.5}, "scattering_potential_for_electrons_eV_ang3": 72.0}, "LAK, a meta-GGA made for gaps and bonding": {"k_mesh": "6×6×6, shifted off Γ", "spin": "It was run without spin.", "outcome": "Each dopant gives 1 free electron to the host's conduction band, or 1.5×10²¹ cm⁻³.", "undoped_gap_eV": 0.929, "gap_change_eV": -0.107, "conduction_edge": {"shift_eV": -0.218, "weight_kept_percent": 90, "on_the_dopant_percent": 10.0, "split_between": [{"shift_eV": -0.218, "weight_percent": 90}, {"shift_eV": 0.202, "weight_percent": 8}]}, "valence_edge": {"shift_eV": -0.111, "weight_kept_percent": 98, "on_the_dopant_percent": 2.6}, "next_valleys": [{"band": "conduction", "at": "0.33 of the way from Γ to Z", "from_the_edge_when_undoped_eV": 0.156, "change_eV": 0.1}], "free_electrons": {"with_the_dopant": {"fermi_level_above_the_conduction_edge_eV": 0.56, "fermi_level_above_the_valence_edge_eV": 1.382, "optical_mass_in_electron_masses": 0.473, "unscreened_plasma_energy_eV": 2.1}, "undoped_in_a_uniform_background": {"gap_change_eV": 0.001, "fermi_level_above_the_conduction_edge_eV": 0.492, "optical_mass_in_electron_masses": 0.472, "unscreened_plasma_energy_eV": 2.1}, "undoped_with_rigid_bands": {"fermi_level_above_the_conduction_edge_eV": 0.499, "optical_mass_in_electron_masses": 0.472, "optical_mass_by_axis": {"across c": 0.455, "along c": 0.507}, "unscreened_plasma_energy_eV": 2.1, "states_at_the_fermi_level_per_eV_cm3": 7.3e+21}}, "band_at_the_fermi_surface": {"slope_over_the_undoped_band's": 1.0, "at_each_pair_of_k_points": [1.1, 0.97, 0.98, 0.98], "with_only_the_seven_nearest_put_down_to_the_array": 0.98, "with_the_array's_own_slowing": 0.96, "weight_kept_percent": 93, "on_the_dopant_percent": 8.3, "mostly_in_its_shell": "s", "on_the_replaced_atom_when_undoped_percent": 4.4}, "scattering_potential_for_electrons_eV_ang3": 63.0}, "agreement": "The methods agree on the number of free carriers. At the undoped lattice the gap narrows in HSE06, r²SCAN, TASK and LAK. Against the rigid bands', the optical mass changes by no more than 8% in HSE06, r²SCAN, TASK and LAK."}, "run_times": ["PBEsol relaxation of a doped cell in VASP, 6 runs (64 atoms): 166 to 451 s each on 8 vCPUs (AMD EPYC, Intel Xeon).", "r²SCAN relaxation of a doped cell in VASP (64 atoms): 679 s on 16 vCPUs (AMD EPYC).", "r²SCAN relaxation of a doped cell in VASP (64 atoms): 820 s on 32 vCPUs (AMD EPYC).", "r²SCAN relaxation of a doped cell in VASP (32 atoms): 185 s on 8 vCPUs (AMD EPYC).", "r²SCAN bands of the doped cell in VASP (32 atoms): 282 s on 16 vCPUs (Intel Xeon).", "r²SCAN stress of the doped cell in VASP (32 atoms): 693 s on 8 vCPUs (AMD EPYC).", "r²SCAN stress of the undoped cell in VASP (32 atoms): 697 s on 8 vCPUs (AMD EPYC).", "r²SCAN bands of the undoped cell in VASP (32 atoms): 266 s on 16 vCPUs (AMD EPYC).", "r²SCAN bands of the undoped cell with carriers in a uniform background in VASP (32 atoms): 327 s on 16 vCPUs (AMD EPYC).", "TASK bands of the doped cell in VASP (32 atoms): 261 s on 16 vCPUs (Intel Xeon).", "TASK bands of the undoped cell in VASP (32 atoms): 283 s on 16 vCPUs (Intel Xeon).", "TASK bands of the undoped cell with carriers in a uniform background in VASP (32 atoms): 297 s on 16 vCPUs (AMD EPYC).", "LAK bands of the doped cell in VASP (32 atoms): 290 s on 16 vCPUs (Intel Xeon).", "LAK bands of the undoped cell in VASP (32 atoms): 211 s on 16 vCPUs (Intel Xeon).", "LAK bands of the undoped cell with carriers in a uniform background in VASP (32 atoms): 517 s on 16 vCPUs (Intel Xeon).", "HSE06 bands of the doped cell in VASP (32 atoms): 418 s on 16 vCPUs (Intel Xeon).", "HSE06 bands of the undoped cell in VASP (32 atoms): 631 s on 16 vCPUs (AMD EPYC).", "HSE06 bands of the undoped cell with carriers in a uniform background in VASP (32 atoms): 541 s on 16 vCPUs (Intel Xeon)."]}